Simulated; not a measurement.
{"formula": "BaCa4Ge3", "space_group": "P4/mmm", "property": "relaxed structure and formation energy", "method": {"name": "r²SCAN", "program": "dft", "known_error": "On alloys and other crystals with few anions or none in our tests, it missed measured formation enthalpies by 0.05 eV per atom and volumes by 1.5% on average. Its competing phases and elements may have used any of our builds. Put on one zero, their energies agreed within 0.13 meV per atom in nine of ten, but about one magnetic run in fifty ended in another state."}, "notes": ["A learned potential took the relaxation's first steps, and DFT finished it. No distortion of lower symmetry was looked for, except any that an order of spins or orbitals brings, so the crystal may be unstable against one.", "The hull is built from a list of measured and predicted phases of these elements, in the same method. Most of those were relaxed by a learned potential and then loosely by DFT, which in a few left the potential's cell as it was.", "The states at the Fermi level are averaged over about 0.1 eV.", "A label such as Ge1 counts that element's sites, in the structure's order.", "The formation energy is relative to bcc Ba, fcc Ca and diamond Ge.", "Our list of phases has no other structure of this formula, so none was compared."], "values": {"formation_energy_eV_per_atom": -0.646, "energy_above_hull_meV_per_atom": 85, "cohesive_energy_eV_per_atom": 3.4, "band_gap_eV": 0.0, "states_at_fermi_level_per_eV_per_atom": 0.36, "unenhanced_sommerfeld_coefficient_mJ_per_K2_per_mol_of_atoms": 0.85, "density_g_per_cm3": 3.48, "volume_Å3_per_atom": 30.73, "magnetic_order": "none", "dimensions_of_bonding": 3, "is_polar": false, "nearest_neighbours_Å": {"Ge–Ge": 2.57, "Ca–Ge": 3.08, "Ba–Ge": 3.79}, "neighbours": {"Ba": "8 Ge at 3.79 Å and 8 Ca at 3.95 Å", "Ca": "4 Ge (2 at 3.08 and 2 at 3.09 Å), 5 Ca at 3.57 Å and 2 Ba at 3.95 Å", "Ge1": "8 Ca at 3.09 Å [cube]", "Ge2": "1 Ge at 2.57 Å, 4 Ca at 3.08 Å and 4 Ba at 3.79 Å"}, "lowest_mixture_of_other_formulas": [{"formula": "Ca2Ge", "space_group": "Pnma", "share_of_atoms": 0.375, "formation_energy_eV_per_atom": -0.723, "structure_is_from": "the Materials Project"}, {"formula": "BaCaGe", "space_group": "P4/nmm", "share_of_atoms": 0.375, "formation_energy_eV_per_atom": -0.72, "structure_is_by_analogy": true}, {"formula": "CaGe", "space_group": "Cmcm", "share_of_atoms": 0.25, "formation_energy_eV_per_atom": -0.757, "structure_is_from": "the Materials Project"}], "energy_above_that_mixture_meV_per_atom": 85}, "structure": {"cell": {"a": 5.047, "c": 9.653}, "sites": [["Ba", "1a", 0, 0, 0], ["Ca", "4i", 0, 0.5, 0.3151], ["Ge", "1b", 0, 0, 0.5], ["Ge", "2h", 0.5, 0.5, 0.1329]], "relaxed_in": "r²SCAN", "before_relaxation": {"source": "a guess, made by putting other elements into another crystal's structure, and relaxing or resizing it with learned potentials", "space_group": "P4/mmm", "cell": {"a": 5.028, "c": 9.66}, "sites": [["Ba", "1a", 0, 0, 0], ["Ca", "4i", 0, 0.5, 0.3176], ["Ge", "1b", 0, 0, 0.5], ["Ge", "2h", 0.5, 0.5, 0.1322]]}}, "notes_on_the_results": {"notes": ["The relaxed crystal is itself among the listed phases, one built by analogy with a form of BaMg₄Ge₃.", "No moments survive from a start with parallel spins."]}, "run_times": {"relaxation_and_ground_state": ["The learned potential PET-MAD, first guess at the structure, which DFT may not use (8 atoms): 9 s on 4 vCPUs (Intel Xeon).", "r²SCAN single point, 4 runs (8 atoms): from 8 s (128 k-points, light settings) to 15 s (75 k-points, spin-polarised) on 4 vCPUs (AMD EPYC), summing to 50 s.", "r²SCAN relaxation (8 atoms, 192 k-points, 5 steps): 23 s on 4 vCPUs (AMD EPYC).", "r²SCAN single point with band energies (8 atoms, 192 k-points, bands at 108 k-points): 7 s on 16 vCPUs (AMD EPYC).", "Together these used 7.3 vCPU-minutes."]}}